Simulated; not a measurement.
{"formula": "Sc2Se3", "space_group": "P-1", "property": "relaxed structure and formation energy", "method": {"name": "r²SCAN", "program": "dft", "known_error": "On compounds other than oxides and halides in our tests, it missed measured formation enthalpies by 0.06 eV per atom and volumes by 1.6% on average. Its competing phases and elements may have used one too. Put on one zero, their energies agreed within 0.13 meV per atom in nine of ten, but about one magnetic run in fifty ended in another state."}, "notes": ["A learned potential took the relaxation's first steps, and DFT finished it. No distortion of lower symmetry was looked for, except any that an order of spins or orbitals brings, so the crystal may be unstable against one.", "The hull is built from a list of measured and predicted phases of these elements, in the same method. Most of those were relaxed by a learned potential and then loosely by DFT, which in a few left the potential's cell as it was.", "In our tests the cohesive energies of 22 transition metals missed by 0.4 eV per atom on average, and a compound carries its elements' errors in proportion.", "A label such as Sc1 counts that element's sites, in the structure's order.", "The formation energy is relative to hcp Sc (ferromagnetic in r²SCAN, unlike the real metal; the moments lower it by about 40 meV per atom) and trigonal Se.", "The gap in r²SCAN is typically 20 to 30% too narrow, by our tests."], "structure": {"cell": {"a": 6.676, "b": 6.679, "c": 12.823, "alpha": 94.93, "beta": 94.99, "gamma": 120.01}, "sites": [["Sc", "1a", 0, 0, 0], ["Sc", "1h", 0.5, 0.5, 0.5], ["Sc", "2i", 0.0821, 0.7482, 0.2461], ["Sc", "2i", 0.172, 0.8389, 0.5165], ["Sc", "2i", 0.3324, 0.6661, 0], ["Se", "2i", 0.0407, 0.3794, 0.1235], ["Se", "2i", 0.1358, 0.1169, 0.3785], ["Se", "2i", 0.198, 0.5216, 0.6213], ["Se", "2i", 0.2875, 0.2924, 0.8784], ["Se", "2i", 0.3688, 0.0352, 0.1216], ["Se", "2i", 0.441, 0.7837, 0.3787]], "relaxed_in": "r²SCAN", "before_relaxation": {"source": "a guess, made by putting other elements into another crystal's structure, and relaxing or resizing it with learned potentials", "space_group": "P-1", "cell": {"a": 6.674, "b": 6.675, "c": 12.861, "alpha": 94.92, "beta": 94.99, "gamma": 119.99}, "sites": [["Sc", "1a", 0, 0, 0], ["Sc", "1h", 0.5, 0.5, 0.5], ["Sc", "2i", 0.0819, 0.7485, 0.2454], ["Sc", "2i", 0.1717, 0.8385, 0.5154], ["Sc", "2i", 0.3309, 0.6655, 0], ["Se", "2i", 0.041, 0.3791, 0.1241], ["Se", "2i", 0.1349, 0.1173, 0.3783], ["Se", "2i", 0.1984, 0.5226, 0.6217], ["Se", "2i", 0.2879, 0.2925, 0.8784], ["Se", "2i", 0.3695, 0.0358, 0.1217], ["Se", "2i", 0.4419, 0.7843, 0.3784]]}}, "values": {"formation_energy_eV_per_atom": -1.961, "energy_above_hull_meV_per_atom": 9, "cohesive_energy_eV_per_atom": 5.09, "band_gap_eV": 1.15, "gap_is_direct": false, "least_direct_gap_eV": 1.69, "density_g_per_cm3": 4.45, "volume_Å3_per_atom": 24.38, "magnetic_order": "none", "dimensions_of_bonding": 3, "is_polar": false, "nearest_neighbours_Å": {"Sc–Se": 2.67}, "neighbours": {"Sc1, Sc2 and Sc5": "6 Se at 2.69 to 2.75 Å [ScSe₆ octahedron]", "Sc3 and Sc4": "6 Se at 2.67 to 2.75 Å and 1 Sc at 3.41 Å [ScSe₆ octahedron, angles 84 to 98°]", "Se1, Se2, Se3, Se4, Se5 and Se6": "4 Sc at 2.67 to 2.75 Å"}, "lowest_mixture_of_other_formulas": [{"formula": "Sc5Se8", "space_group": "C2/m", "share_of_atoms": 0.65, "formation_energy_eV_per_atom": -1.818, "structure_is_from": "Alexandria"}, {"formula": "Sc3Se4", "space_group": "C2/m", "share_of_atoms": 0.35, "formation_energy_eV_per_atom": -1.966, "structure_is_by_analogy": true}], "energy_above_that_mixture_meV_per_atom": -91}, "measured": ["Measured on Sc2Se3 (Fddd): band gap 2.13 eV.", "Measured on Sc2Se3 (Fddd): cohesive energy 4.91 eV per atom (heats of formation).", "Measured on Sc2Se3 (Sc2S3 type, orthorhombic, Fddd): density 4.55 g/cm³ (298 K)."], "notes_on_the_results": {"notes": ["The crystal lies 9 meV per atom above another structure of this formula, one from the Materials Project in space group Fddd. That structure has a formation energy of −1.970 eV per atom and 24.3 Å³ per atom, and is listed with 20 atoms in its primitive cell. On its own mesh of k-points, that structure's gap is 1.0 eV in r²SCAN (a full calculation, which looks between those k-points, may find it up to 1 eV narrower, or closed). The Materials Project or the COD lists a sample in that space group.", "The relaxed crystal is itself among the listed phases, one built by analogy with a form of Sc₂Te₃.", "No moments survive from a start with parallel spins.", "The band gap is indirect, from Γ to the zone-boundary point k = (0.5, 0, −0.5). The least direct gap lies at Γ. Here k is in the reciprocal axes of the conventional cell."]}, "run_times": {"relaxation_and_ground_state": ["The learned potential PET-MAD, first guess at the structure, which DFT may not use (20 atoms): 14 s on 4 vCPUs (AMD EPYC).", "r²SCAN single point, 2 runs (20 atoms): 10 s (24 k-points, spin-polarised) and 20 s (96 k-points) on 16 vCPUs (AMD EPYC).", "r²SCAN relaxation (20 atoms, 24 k-points, 4 steps): 13 s on 16 vCPUs (AMD EPYC).", "r²SCAN single point with band energies, 2 runs (20 atoms, 24 k-points): 17 s (bands at 32 k-points) and 28 s (bands at 93 k-points) on 16 vCPUs (AMD EPYC).", "Together these used 24 vCPU-minutes."]}}